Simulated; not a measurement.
{"formula": "Sc3Mg3IrGe2", "space_group": "P-62m", "property": "Mössbauer parameters", "of": {"nucleus": "193Ir"}, "method": {"name": "r²SCAN", "program": "dft", "known_error": "These runs use's own PAW data, which differ from the ground state's."}, "notes": ["Spin–orbit coupling is left out, which can move the gradients at and beside Ir. In our tests it moved some heavy elements' by next to nothing, and Bi's in Bi₂Se₃ by over half."], "values": {"sites": {"Ir": {"isomer_shift_mm_per_s": 1.44, "quadrupole_splitting_mm_per_s": 2.2, "Vzz_1e21_V_per_m2": 14.3, "asymmetry": 0, "Vzz_axis": "along c"}}}, "structure": {"cell": {"a": 6.957, "c": 4.093}, "sites": [["Sc", "3f", 0.4083, 0, 0], ["Mg", "3g", 0.7567, 0, 0.5], ["Ir", "1a", 0, 0, 0], ["Ge", "2d", "1/3", "2/3", 0.5]], "relaxed_in": "r²SCAN", "starting_structure": "a guess, made by putting other elements into another crystal's structure, and relaxing or resizing it with learned potentials"}, "ground_state": {"method": "r²SCAN", "program": "dft", "energy_above_hull_meV_per_atom": 0, "magnetic_order": "none"}, "notes_on_the_results": {"notes": ["The parameters are for atoms at rest. Velocities are for the γ ray of 73 keV. The splitting has the sign of eQVzz, for the ground level's tabulated quadrupole moment Q of +751 mb (Stone, IAEA, INDC(NDS)-0833, 2021).", "By Löwdin's projections in the DFT code, Ir's d orbitals hold 8.56 electrons, and dxy + dx²−y² − (dxz + dyz)/2 − dz² is −0.12, with z along the axis of Vzz. These counts move charge from anions to cations, so they compare only between sites with like neighbours, and to about 0.03 electron. A positive imbalance makes Vzz more positive, but uneven p orbitals, which aren't counted, often outweigh it.", "The isomer shift is against Ir metal, from the density at the nucleus by a straight line that is fitted to the measured shifts of 7 sites. So few sites make the known error itself unsure, and five of them are complex ions, which we calculated in salts of our own choice."]}, "run_times": {"this_property": ["r²SCAN single point with electric field gradients (9 atoms, 2,880 k-points): 2.0 min on 4 vCPUs (Intel Xeon).", "r²SCAN single point with electric field gradients on a coarser k-mesh as a check (9 atoms, 1,296 k-points): 74 s on 4 vCPUs (Intel Xeon).", "r²SCAN single point (9 atoms, 588 k-points): 29 s on 4 vCPUs (AMD EPYC).", "Together these used 15 vCPU-minutes."]}}